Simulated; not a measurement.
{"material": "amorphous In₄₉Mg₂₈Sn₁₇Al₆ oxide", "family": "amorphous oxide semiconductors", "design": {"base": "In", "second": "Sn", "second_percent": 17, "third": "Al", "third_percent": 6, "fourth": "Mg", "fourth_percent": 28}, "nominal_atomic_percent": {"Al": 2.45, "In": 20.04, "Mg": 11.45, "O": 59.1, "Sn": 6.95}, "method": "One cell of this glass, which learned potentials quenched from the melt and DFT then relaxed. One cell's values scatter about the glass's. Springs kept the hot anions from pairing. So fast a quench leaves more disorder than a real glass has, and the composition may really crystallise or unmix. VASP then calculated the cells in r²SCAN+rVV10 at one k-point, without spin. A cell counts as relaxed if no force is over 0.15 eV/Å. A learned potential proposes how the ions follow a strain or a field, and directions in which it slides are pinned. That can leave one cell's modulus a fifth too high. The moduli are Voigt's averages, an upper bound. Neighbours are counted within 1.32 times the cation's usual distance to its three nearest anions, and their means are over the cations. The mean bond length averages each kind of bond's median. The formation energy is from the elements' crystals and molecules, whose runs had their own cutoff and k-meshes, with no correction. The electrons' responses are plain r²SCAN's. The spectrum is of independent electrons on a finer mesh, with the empty bands raised by HSE06's shift. Tauc's line is fitted where α is 30,000 to 200,000 per cm, and no gap is given where it ends well below the cells' lowest transitions. The index is at 633 nm, from ε∞ in a finite field, with that spectrum's dispersion.", "check_against_measurements": {"summary": "Against measurements on dense films and bulk glasses of oxides and oxynitrides, this method's mean error, and its root-mean-square error in a change, were: density 1% low and 5% (45 cases); Young's modulus 18% low and 21% (29 cases); index 1% high and 3% (34 cases); dielectric constant κ 3% low and 37% (76 cases); Tauc gap 13% low and 23% (31 cases, and 1 with no value). Over amorphous materials of all sorts, they were 1% high and 2% for 50 bond lengths, and 1% high and 13% for 53 coordination numbers. No formation energy or thermal conductivity was compared.", "properties": {"density": {"bar": "met", "least_change_taken_as_resolved": "12%"}, "Young's modulus": {"bar": "missed, with an error in a change of 21% (23% among films), against a bar of 11% and 64% for predicting no change", "least_change_taken_as_resolved": "26%"}, "refractive index": {"bar": "missed, with an error in a change of 4.1% among films, against a bar of 3.5% and 19% for predicting no change", "least_change_taken_as_resolved": "7%"}, "dielectric constant κ": {"bar": "missed, with an error in a change of 37% (45% among films), against a bar of 15% and 90% for predicting no change", "least_change_taken_as_resolved": "57%"}, "mean bond length": {"bar": "missed, with an error in a change of 2.7% among films, against a bar of 2% and 22% for predicting no change", "least_change_taken_as_resolved": "4%"}, "mean coordination number": {"bar": "missed, with an error in a change of 13% (15% among films), against a bar of 10% and 69% for predicting no change", "least_change_taken_as_resolved": "17%"}}}, "atoms_in_the_cell": {"Al": 2, "In": 20, "Mg": 12, "O": 59, "Sn": 7}, "density_g_per_cm3": 5.859, "youngs_modulus_gpa": 107.975, "mean_coordination": 5.341, "mean_bond_length_angstrom": 2.101, "formation_energy_ev_per_atom": -2.098, "bulk_modulus_gpa": 103.354, "shear_modulus_gpa": 40.718, "failures": [], "structure_from_the_learned_potential": {"cubic_cell_side_angstrom": 10.783, "positions_angstrom": {"Al": [[2.585, 0.448, 6.635], [10.641, 2.802, 9.335]], "In": [[4.802, 4.849, 9.906], [7.236, 6.819, 4.349], [6.607, 7.283, 10.37], [7.249, 8.047, 7.496], [4.604, 8.698, 4.991], [0.819, 6.139, 2.552], [10.737, 9.646, 8.158], [6.583, 9.564, 2.242], [0.663, 3.089, 1.575], [2.129, 7.311, 7.996], [6.327, 0.795, 4.759], [8.484, 1.316, 2.634], [0.108, 1.178, 5.203], [8.033, 4.522, 1.259], [3.158, 2.981, 4.143], [1.561, 8.525, 5.004], [3.206, 2.291, 9.356], [4.31, 9.911, 9.399], [3.701, 0.096, 1.874], [9.99, 5.671, 9.154]], "Mg": [[1.432, 8.438, 0.191], [5.46, 2.25, 7.19], [8.933, 9.67, 5.247], [3.678, 5.927, 4.651], [9.403, 7.918, 0.532], [8.878, 3.288, 6.375], [7.345, 4.24, 8.283], [4.476, 5.478, 7.188], [1.952, 5.422, 10.333], [4.242, 3.601, 1.644], [0.249, 9.711, 2.473], [9.631, 3.879, 3.928]], "O": [[8.87, 5.072, 5.306], [5.198, 6.235, 0.69], [9.98, 4.677, 2.184], [3.011, 9.91, 5.586], [5.89, 8.652, 8.93], [9.327, 3.771, 8.38], [2.448, 9.039, 9.223], [8.723, 9.625, 7.358], [6.875, 2.316, 8.803], [0.031, 7.871, 1.79], [6.301, 0.466, 6.826], [0.907, 0.185, 6.99], [6.246, 5.833, 8.695], [10.399, 2.062, 3.228], [3.249, 5.829, 8.834], [6.491, 0.85, 1.749], [4.671, 9.164, 0.883], [0.428, 1.717, 0.018], [6.926, 3.544, 6.513], [6.516, 8.458, 5.664], [0.303, 4.249, 10.383], [8.934, 1.24, 6.124], [10.352, 9.389, 10.149], [5.739, 7.769, 3.125], [3.076, 4.488, 5.818], [3.473, 7.239, 6.299], [3.707, 0.754, 7.946], [1.975, 9.828, 1.593], [7.677, 0.105, 9.911], [9.815, 1.186, 8.795], [1.392, 2.781, 8.358], [9.468, 10.527, 1.692], [8.491, 2.399, 0.673], [0.613, 5.517, 7.302], [0.72, 6.962, 9.708], [3.169, 7.601, 3.646], [3.144, 3.821, 0.034], [0.805, 6.585, 4.608], [3.225, 2.019, 2.303], [8.987, 7.779, 4.877], [4.472, 3.565, 8.215], [5.625, 5.755, 5.451], [4.538, 4.452, 3.385], [1.808, 4.268, 2.857], [7.252, 5.116, 3.109], [10.704, 3.283, 5.586], [4.535, 0.971, 10.517], [2.179, 1.908, 5.645], [6.013, 3.601, 0.535], [2.421, 6.704, 1.066], [7.644, 2.612, 4.035], [8.826, 6.71, 7.685], [8.474, 6.091, 10.662], [4.958, 10.355, 3.604], [5.009, 2.376, 5.117], [0.497, 8.119, 6.83], [7.623, 8.442, 0.913], [7.793, 10.428, 3.854], [0.071, 9.971, 4.412]], "Sn": [[6.243, 4.005, 4.59], [4.111, 7.457, 1.847], [6.573, 1.701, 10.723], [9.603, 0.427, 10.669], [7.989, 0.717, 7.881], [10.065, 6.513, 6.006], [1.469, 3.81, 6.674]]}}, "structure_relaxed_by_dft": {"cubic_cell_side_angstrom": 10.777, "positions_angstrom": {"Al": [[2.581, 0.447, 6.635], [10.632, 2.799, 9.324]], "In": [[4.785, 4.836, 9.895], [7.229, 6.824, 4.344], [6.6, 7.272, 10.358], [7.25, 8.048, 7.477], [4.598, 8.696, 4.982], [0.81, 6.141, 2.549], [10.753, 9.631, 8.168], [6.593, 9.56, 2.237], [0.697, 3.084, 1.571], [2.13, 7.306, 7.986], [6.319, 0.774, 4.773], [8.488, 1.328, 2.643], [0.106, 1.177, 5.2], [8.033, 4.525, 1.265], [3.162, 2.972, 4.144], [1.552, 8.523, 5.0], [3.181, 2.275, 9.371], [4.309, 9.903, 9.389], [3.712, 0.101, 1.855], [9.98, 5.662, 9.146]], "Mg": [[1.427, 8.437, 0.192], [5.443, 2.242, 7.19], [8.935, 9.677, 5.254], [3.675, 5.919, 4.643], [9.405, 7.909, 0.507], [8.865, 3.288, 6.364], [7.325, 4.229, 8.285], [4.48, 5.494, 7.18], [1.942, 5.425, 10.332], [4.262, 3.596, 1.64], [0.248, 9.715, 2.469], [9.652, 3.875, 3.922]], "O": [[8.869, 5.068, 5.295], [5.186, 6.222, 0.677], [9.978, 4.67, 2.171], [3.006, 9.906, 5.581], [5.888, 8.644, 8.917], [9.309, 3.763, 8.375], [2.433, 9.046, 9.21], [8.73, 9.616, 7.369], [6.857, 2.306, 8.796], [0.025, 7.878, 1.786], [6.284, 0.447, 6.841], [0.9, 0.183, 6.983], [6.23, 5.826, 8.681], [10.418, 2.057, 3.223], [3.24, 5.828, 8.837], [6.488, 0.857, 1.751], [4.666, 9.147, 0.86], [0.454, 1.713, 0.008], [6.913, 3.538, 6.512], [6.514, 8.473, 5.65], [0.301, 4.245, 10.373], [8.917, 1.233, 6.116], [10.351, 9.392, 10.159], [5.738, 7.764, 3.109], [3.089, 4.485, 5.823], [3.483, 7.229, 6.299], [3.698, 0.751, 7.95], [1.979, 9.824, 1.595], [7.675, 0.1, 9.912], [9.806, 1.191, 8.794], [1.388, 2.784, 8.355], [9.457, 10.528, 1.698], [8.5, 2.392, 0.665], [0.615, 5.511, 7.305], [0.706, 6.973, 9.706], [3.166, 7.592, 3.641], [3.125, 3.816, 0.053], [0.793, 6.588, 4.603], [3.228, 2.022, 2.296], [8.973, 7.783, 4.903], [4.444, 3.551, 8.22], [5.626, 5.757, 5.443], [4.538, 4.445, 3.382], [1.789, 4.268, 2.902], [7.237, 5.133, 3.095], [10.696, 3.277, 5.595], [4.528, 0.967, 10.527], [2.181, 1.908, 5.649], [6.019, 3.601, 0.523], [2.409, 6.7, 1.064], [7.681, 2.644, 4.032], [8.83, 6.714, 7.684], [8.464, 6.082, 10.647], [4.956, 10.349, 3.593], [5.015, 2.365, 5.108], [0.504, 8.114, 6.823], [7.625, 8.438, 0.9], [7.797, 10.428, 3.853], [0.066, 9.967, 4.408]], "Sn": [[6.249, 4.006, 4.586], [4.107, 7.445, 1.838], [6.57, 1.694, 10.714], [9.598, 0.439, 10.67], [7.984, 0.708, 7.882], [10.062, 6.507, 6.008], [1.477, 3.809, 6.674]]}}, "run_times": ["melt and quench on the learned potential PET-MAD-S 1.6 (with VASP's single points, to correct its pressure), 6 runs (98 to 105 atoms): 3,525 to 5,143 s each on 16 vCPUs (AMD EPYC, Intel Xeon).", "r²SCAN+rVV10 relaxation in VASP, 6 runs (98 to 105 atoms): 498 to 1,169 s each on 16 vCPUs (AMD EPYC, Intel Xeon).", "r²SCAN response to a field in VASP, 4 runs (98 to 100 atoms): 2,292 to 3,267 s each on 16 vCPUs (AMD EPYC).", "r²SCAN+rVV10 force constants in VASP, 4 runs (98 to 100 atoms): 729 to 1,234 s each on 16 vCPUs (AMD EPYC, Intel Xeon).", "r²SCAN+rVV10 elastic constants in VASP, 6 runs (98 to 105 atoms): 1,393 to 2,005 s each on 16 vCPUs (AMD EPYC, Intel Xeon).", "HSE06 levels in VASP, 4 runs (98 to 100 atoms): 250 to 376 s each on 16 vCPUs (AMD EPYC, Intel Xeon).", "r²SCAN optical spectrum in VASP, 4 runs (98 to 100 atoms): 1,402 to 2,390 s each on 16 vCPUs (AMD EPYC, Intel Xeon)."]}